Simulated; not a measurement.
{"formula": "Pd8PtAl2", "space_group": "C2/m", "property": "relaxed structure and formation energy", "method": {"name": "r²SCAN", "program": "dft", "known_error": "On alloys and other crystals with few anions or none in our tests, it missed measured formation enthalpies by 0.05 eV per atom and volumes by 1.5% on average. Its competing phases and elements may have used any of our builds. Put on one zero, their energies agreed within 0.13 meV per atom in nine of ten, but about one magnetic run in fifty ended in another state."}, "notes": ["A learned potential took the relaxation's first steps, and DFT finished it. No distortion of lower symmetry was looked for, except any that an order of spins or orbitals brings, so the crystal may be unstable against one.", "The values with spin–orbit coupling rest on a further run, with no atom moved. All the others leave it out.", "The hull is built from a list of measured and predicted phases of these elements, in the same method. Most of those were relaxed by a learned potential and then loosely by DFT, which in a few left the potential's cell as it was.", "In our tests the cohesive energies of 22 transition metals missed by 0.4 eV per atom on average, and a compound carries its elements' errors in proportion.", "The states at the Fermi level are averaged over about 0.1 eV.", "A label such as Pd1 counts that element's sites, in the structure's order.", "The formation energy is relative to fcc Pd (ferromagnetic in r²SCAN, unlike the real metal; the moments lower that metal by about 10 meV per Pd atom), fcc Pt and fcc Al."], "values": {"formation_energy_eV_per_atom": -0.483, "energy_above_hull_meV_per_atom": 25, "cohesive_energy_eV_per_atom": 4.63, "band_gap_eV": 0.0, "states_at_fermi_level_per_eV_per_atom": 0.58, "unenhanced_sommerfeld_coefficient_mJ_per_K2_per_mol_of_atoms": 1.36, "density_g_per_cm3": 11.33, "volume_Å3_per_atom": 14.66, "magnetic_order": "none", "formation_energy_with_spin_orbit_eV_per_atom": -0.48, "band_gap_with_spin_orbit_eV": 0.0, "states_at_fermi_level_with_spin_orbit_per_eV_per_atom": 0.57, "dimensions_of_bonding": 3, "is_polar": false, "nearest_neighbours_Å": {"Pd–Al": 2.53, "Pd–Pt": 2.64}, "neighbours": {"Pd1": "3 Al (2 at 2.57 and 1 at 2.77 Å), 8 Pd at 2.71 to 3.05 Å and 1 Pt at 2.79 Å", "Pd2": "3 Al (1 at 2.53 and 2 at 2.77 Å), 1 Pt at 2.64 Å and 8 Pd at 2.71 to 2.81 Å [cuboctahedron]", "Pd3": "3 Al (1 at 2.60 and 2 at 2.61 Å), 7 Pd at 2.73 to 2.90 Å and 2 Pt at 2.88 Å", "Pd4": "1 Al at 2.59 Å, 9 Pd at 2.72 to 2.90 Å and 2 Pt at 2.80 Å [cuboctahedron]", "Pt": "12 Pd at 2.64 to 2.88 Å [cuboctahedron]", "Al": "10 Pd at 2.53 to 2.77 Å"}, "shortest_distances_of_other_pairs_Å": {"Al–Al": 3.12, "Pt–Al": 3.74, "Pt–Pt": 3.99}, "lowest_mixture_of_other_formulas": [{"formula": "Pd5Al", "space_group": "Pnma", "share_of_atoms": 0.857, "formation_energy_eV_per_atom": -0.463, "structure_is_from": "the Materials Project"}, {"formula": "Pt3Al", "space_group": "P4/mbm", "share_of_atoms": 0.104, "formation_energy_eV_per_atom": -0.736, "structure_is_from": "the Materials Project"}, {"formula": "PdPtAl", "space_group": "Pnma", "share_of_atoms": 0.039, "formation_energy_eV_per_atom": -0.899, "structure_is_from": "our own calculations"}], "energy_above_that_mixture_meV_per_atom": 25}, "structure": {"cell": {"a": 13.686, "b": 3.995, "c": 6.258, "beta": 109.47}, "sites": [["Pd", "4i", 0.1052, 0, 0.4654], ["Pd", "4i", 0.1789, 0, 0.9248], ["Pd", "4i", 0.3472, 0, 0.784], ["Pd", "4i", 0.4567, 0, 0.269], ["Pt", "2a", 0, 0, 0], ["Al", "4i", 0.2817, 0, 0.3434]], "relaxed_in": "r²SCAN", "before_relaxation": {"source": "a calculated one from the Alexandria database", "space_group": "C2/m", "cell": {"a": 13.823, "b": 4.027, "c": 6.327, "beta": 109.5}, "sites": [["Pd", "4i", 0.1053, 0, 0.4652], ["Pd", "4i", 0.1788, 0, 0.9241], ["Pd", "4i", 0.3472, 0, 0.7842], ["Pd", "4i", 0.4571, 0, 0.2687], ["Pt", "2a", 0, 0, 0], ["Al", "4i", 0.2819, 0, 0.3421]]}}, "notes_on_the_results": {"notes": ["Another structure of this formula, one from Alexandria in space group C2/m too, lies 3 meV per atom above the crystal, which counts as a tie, and has nearly the same volume.", "No lower state came from starting with parallel or opposed spins."]}, "run_times": {"relaxation_and_ground_state": ["The learned potential PET-MAD, first guess at the structure, which DFT may not use (11 atoms): 13 s on 4 vCPUs (AMD EPYC).", "r²SCAN single point, 5 runs (11 atoms): from 6 s (225 k-points, light settings) to 16 s (72 k-points, spin-polarised) on 4 vCPUs (AMD EPYC), summing to 55 s.", "r²SCAN single point, 8 runs: from 8 s (11 atoms, 225 k-points, spin-polarised, light settings) to 22 s (22 atoms, 144 k-points, spin-polarised, light settings) on 16 vCPUs (AMD EPYC), summing to 1.8 min.", "r²SCAN relaxation (11 atoms, 240 k-points, 4 steps): 17 s on 16 vCPUs (AMD EPYC).", "r²SCAN single point with band energies (11 atoms, 300 k-points, bands at 348 k-points): 18 s on 16 vCPUs (AMD EPYC).", "r²SCAN single point with density of states (11 atoms, 135 k-points, 1,080-point k-mesh for the density of states): 12 s on 16 vCPUs (Intel Xeon).", "r²SCAN+SOC single point with density of states (11 atoms, 135 k-points, 1,080-point k-mesh for the density of states): 47 s on 16 vCPUs (AMD EPYC).", "Together these used 58 vCPU-minutes."]}}